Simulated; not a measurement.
{"formula": "CdZnSi2P4", "space_group": "I-4", "property": "point defect", "of": {"defect": "Nd on Cd's site"}, "method": {"name": "r²SCAN supercell at one k-point, searched from several starting structures in PBEsol, corrected for its size, and set against HSE06's band edges, with the 4f electrons of Nd held in the core, as many as Nd³⁺ has", "program": "VASP 6.6.1, with our DFT code for the band edges and the permittivity, and pydefect 0.10.1 for the correction", "known_error": "This sort of defect wasn't checked systematically, but donors' levels deeper than 0.1 eV were 0.4 eV from measured ones on average, and anion vacancies' 0.6 eV; any level at which the 4f shell of Nd gains or loses an electron is missing, and so is any charge that needs one; formation energies were 0.5 eV off for Schottky and Frenkel pairs, nearly all in halides, and a like calculation of neutral oxygen vacancies was 0.8 eV off."}, "notes": ["Charges from +1 to −3 were calculated, in a supercell of 48 atoms whose images lie 10.2 Å apart. There, at one mean-value k-point, away from Γ, VASP relaxed 17 defect structures with PBEsol, and then, with r²SCAN, the best at each charge that the defect held. A relaxation stops, often at its first step in the second functional, once it is predicted to gain under 4 meV more in the first or 8 meV in the second, and that gain is counted. One that runs out of steps may have up to 50 meV left. The size correction (after Kumagai and Oba) uses a static permittivity of 11.6 to 11.8 by axis.", "The 4f electrons of Nd are held in the core, so any band edge, level or trapping that they would bring is left out.", "The remaining notes are on the crystal's structure and ground state.", "The gap in r²SCAN is typically 20 to 30% too narrow, by our tests."], "caution": "Some of these results are doubtful; see the notes after them.", "structure": {"cell": {"a": 5.527, "c": 10.512}, "sites": [["Cd", "2a", 0, 0, 0], ["Zn", "2c", 0, 0.5, 0.25], ["Si", "2b", 0, 0, 0.5], ["Si", "2d", 0, 0.5, 0.75], ["P", "8g", 0.2183, 0.2385, 0.6304]], "relaxed_in": "r²SCAN", "starting_structure": "a calculated one from the Open Quantum Materials Database"}, "values": {"host_band_gap_eV": 2.13, "stable_charges": [1, 0, -1], "transition_levels": [{"charges": "+1/0", "above_valence_band_eV": 1.85, "below_conduction_band_eV": 0.28}, {"charges": "0/-1", "above_valence_band_eV": 2.12, "below_conduction_band_eV": 0.01}], "formation_energy_with_fermi_level_at_valence_band_top_eV": {"+1": 0.98, "0": 2.83, "-1": 4.96, "-2": 7.7}, "formation_energy_with_fermi_level_in_mid_gap_eV": 2.05, "growth_for_these_energies": {"favours_the_defect": "most", "chemical_potentials_from_elements_at_0_K_eV": {"Nd": -3.42, "Cd": -0.63}, "in_equilibrium_with": ["the phases into which the crystal would decompose, in its place", "solid ZnSiP₂ from the Materials Project", "solid NdP from the Materials Project", "solid SiP from the Materials Project"]}, "unpaired_electrons_outside_4f_shells": {"+1": 0, "0": 1, "-1": 0}, "capture_of_a_carrier": {"charge_before": 0, "captures": "hole", "zero_phonon_line_eV": 1.85, "relaxation_energy_eV": 0.22, "mean_phonon_energy_meV": 19, "huang_rhys_factor": null, "classical_barrier_to_nonradiative_capture_eV": 2.98, "emission_peak_if_radiative_eV": 1.63, "emission_width_at_300_K_eV": 0.26}}, "ground_state": {"method": "r²SCAN", "program": "our DFT code", "energy_above_hull_meV_per_atom": 14, "magnetic_order": "none"}, "notes_on_the_results": {"notes": ["Aligned by the mean electrostatic potential, HSE06's valence-band top lies 0.31 eV below r²SCAN's, and its conduction-band bottom 0.10 eV above r²SCAN's, whose gap is 1.72 eV with the supercell's settings. Unless it is said below, a deep level stays put while those edges move, so its depth changes by that edge's shift.", "At a charge of +1, it has 4 P at 2.74 Å, where Cd had 4 P at 2.53 Å. At a charge of 0, with one unpaired electron and 46% of the atoms' spin on one Nd, it has 4 P at 2.69 to 2.81 Å, where Cd had 4 P at 2.53 Å, and lies 0.5 Å off the site. At a charge of −1, it has 4 P at 2.69 to 2.86 Å and 1 Si at 3.28 Å, where Cd had 4 P at 2.53 Å, and lies 0.8 Å off the site.", "These energies put the crystal 14 meV per atom above its competing phases of other formulas, which is within the functional's error, so it is taken as level with them, which narrows the chemical potentials' range or fixes them.", "At a charge of 0 the defect can capture a hole from the valence-band top, which frees 1.85 eV. The atoms then move, by 8.0 amu^½ Å in mass-weighted distance, and give 0.22 eV to phonons, so the emission peaks at 1.63 eV. Of that relaxation, 0.04 eV is the correction for the cell's size, mostly for the ions' polarisation beyond it. The motion and its forces are only those within the cell. By the forces that set off that motion, the phonons' mean energy is 19 meV, and so the Huang–Rhys factor is 12. That makes the band 0.15 eV wide at half its height in the cold, and 0.26 eV at 300 K. The two states' parabolas cross 3.0 eV up, which is the classical barrier to capture without light. Any error in HSE06's gap passes into these energies. Stiff modes rule the phonons' mean energy, and far softer ones the atoms' motion, so that Huang–Rhys factor can't be trusted. This isn't the light of a transition within Nd's own d or f shells, which wasn't calculated. In our tests in GaN, this method's emission peaks were 0.15 to 0.9 eV too low.", "With the Fermi level at the valence-band top, the formation energy is 10.62 eV at a charge of −3. By these runs that charge is never stable, and in a larger cell the defect may not keep it.", "At a charge of −2, where it isn't stable, the last carriers may be the band's own, which only so small a cell holds near the defect. The level (0/−1) lies inside r²SCAN's own conduction band, and would leave the gap if it moved with that edge to HSE06's. The level (0/−1) lies so near the conduction-band bottom that the charge −1 may not be stable. Only the nearest neighbours are listed, so longer bonds may be left out."]}, "run_times": {"this_property": ["Our DFT code, r²SCAN single point (8 atoms, 4×4×4 k-mesh): 6 s on 4 vCPUs (AMD EPYC).", "Our DFT code, HSE06 single point with band energies (8 atoms, 4×4×4 k-mesh, bands at 1 k-point): 25 s on 16 vCPUs (AMD EPYC).", "Our DFT code, r²SCAN single point with band energies (8 atoms, 128 k-points, bands at 4 k-points): 14 s on 4 vCPUs (Intel Xeon).", "Our DFT code, r²SCAN DFPT Γ-point phonons, permittivity and Born charges with their ground state (8 atoms, 5×5×5 k-mesh, further k-points of its own for the field's response): 24 s on 16 vCPUs (AMD EPYC).", "pydefect, finite-size charge corrections, 20 runs: 2 to 3 s each on 4 vCPUs (AMD EPYC), summing to 48 s.", "Its runs, timed or not, include those on the perfect crystal, and any on an element, but not those behind its hull of competing phases."]}}